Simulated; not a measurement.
{"material": "amorphous Sb₃₆Ge₃₀Te₃₄", "nominal_atomic_percent": {"Ge": 30.0, "Sb": 36.0, "Te": 34.0}, "how_its_cells_were_made": "A learned potential (a NEP) cooled 6 melts of about 100 atoms (starting temperature 1200 K) at 0.7 K/ps, under 0.3 GPa, and another, PET-MAD, annealed them. VASP, in r²SCAN+rVV10 without spin, then relaxed each glass's atoms and volume at 0 K. The melts were cooled under a load, which was chosen to bring six trial glasses near their measured densities. So fast a quench leaves more disorder than a real glass has, and the composition may really crystallise or unmix.", "cell": "Number 5 of 6. One cell's values scatter about the glass's.", "atoms_in_the_cell": {"Ge": 30, "Sb": 36, "Te": 34}, "structure": {"method": "A learned potential's quench, last relaxed in r²SCAN+rVV10 by our DFT code.", "cubic_cell_side_angstrom": 14.7, "positions_angstrom": {"Ge": [[1.12, 2.63, 7.55], [1.83, 13.05, 10.62], [5.66, 13.85, 5.49], [11.93, 2.11, 8.08], [0.66, 4.38, 5.95], [3.53, 2.08, 7.28], [4.4, 10.59, 8.9], [2.51, 13.96, 2.88], [13.94, 5.13, 10.33], [1.88, 3.43, 4.08], [4.01, 2.59, 4.92], [5.99, 11.69, 4.29], [7.9, 8.67, 6.66], [4.38, 14.46, 7.57], [12.28, 11.64, 3.7], [12.23, 4.62, 8.55], [6.61, 9.71, 0.9], [14.12, 0.96, 8.08], [5.65, 9.46, 11.99], [10.19, 0.3, 8.52], [0.03, 11.28, 10.21], [1.2, 3.95, 9.54], [5.68, 4.36, 4.5], [14.51, 7.39, 11.28], [6.99, 2.44, 13.37], [1.34, 3.51, 13.09], [8.47, 8.08, 10.47], [4.58, 0.51, 3.71], [10.15, 5.79, 9.31], [1.72, 2.19, 11.11]], "Sb": [[10.81, 0.99, 2.14], [12.96, 5.55, 6.01], [2.04, 5.17, 2.07], [5.1, 7.98, 14.16], [7.79, 1.55, 8.51], [5.01, 3.56, 8.98], [14.04, 14.46, 1.41], [9.86, 13.2, 6.51], [10.08, 11.57, 2.17], [12.09, 8.39, 11.81], [11.71, 8.02, 8.94], [11.99, 14.18, 4.83], [14.19, 11.38, 1.83], [7.96, 0.55, 5.76], [3.08, 5.73, 9.39], [11.76, 9.45, 5.18], [8.43, 10.49, 4.49], [6.39, 1.32, 1.97], [8.99, 9.54, 14.36], [10.11, 4.81, 11.87], [2.04, 2.57, 0.74], [8.81, 4.68, 7.1], [5.63, 14.12, 14.62], [11.32, 8.33, 2.53], [8.61, 0.48, 11.69], [1.41, 11.65, 3.94], [5.08, 11.75, 1.69], [4.91, 5.68, 2.23], [5.05, 3.37, 0.45], [3.07, 9.49, 3.06], [8.65, 5.18, 1.74], [6.1, 14.09, 9.59], [1.02, 7.03, 13.74], [1.02, 7.58, 4.08], [14.31, 13.49, 6.51], [14.09, 8.29, 6.38]], "Te": [[11.43, 5.51, 2.18], [12.92, 11.79, 8.3], [4.29, 11.64, 11.5], [13.55, 4.33, 12.85], [3.12, 5.42, 12.58], [1.85, 13.91, 0.19], [9.71, 6.93, 5.65], [8.23, 13.4, 13.92], [14.51, 0.41, 10.67], [11.0, 2.12, 11.62], [8.09, 3.43, 4.07], [9.32, 2.9, 0.15], [2.48, 12.68, 8.0], [11.56, 13.89, 0.04], [0.8, 0.95, 4.1], [6.11, 5.64, 6.82], [4.5, 9.87, 5.51], [11.56, 2.45, 5.53], [7.36, 4.31, 11.49], [8.12, 10.47, 11.83], [13.12, 10.94, 12.26], [2.44, 9.41, 14.2], [10.58, 13.42, 10.57], [2.59, 6.13, 6.41], [6.74, 11.75, 8.1], [8.75, 13.95, 3.0], [1.2, 8.97, 9.75], [7.47, 8.27, 2.96], [4.24, 1.67, 11.22], [14.07, 8.45, 1.77], [5.82, 7.99, 9.82], [9.56, 9.8, 8.51], [13.76, 2.56, 1.06], [8.03, 6.97, 13.67]]}}, "density": {"method": "The volume that VASP's r²SCAN+rVV10 gave after the learned potential's quench.", "known_error": "It was about 4% under the measured density in 32 chalcogenide glasses and films.", "g_per_cm3": 5.7}, "thermal_conductivity": {"method": "Calculated by the harmonic theory of Allen and Feldman, in r²SCAN+rVV10 without spin, by our plane-wave PAW DFT code. That relaxed the cell's atoms again at its volume, to 0.003 eV/Å, and found its force constants by perturbation theory, at 300 eV and Γ. They were interpolated to 4×4×4 wavevectors. The long-ranged forces of the Born charges are left out in this cell, where the filled and empty levels at that k-point, which may be a defect's, lie within 0.5 eV, and the levels there are smeared by 0.05 eV. A mode's diffusivity sums its couplings to the others by the heat flux, and we gave that sum's delta function a Gaussian's standard deviation of 0.31 meV, which is four spacings of the lower half of the modes. The modes have Bose–Einstein statistics, and the structure is frozen at every temperature. Anharmonicity, the long free paths of sound waves, any electrons' heat and a film's interfaces are left out.", "known_error": "It usually reads low, and it failed its check on changes. For about 35 chalcogenide glasses and films at room temperature, it gave a median of about 0.75 of the measured value, and 0.6 to 1.15 for eight in ten. Most bulk selenides read about 0.7, as did Ge₂Sb₂Te₅, the best-measured film, while one laboratory's films and two Te-rich glasses mostly read high. It followed the changes among bulk Ge–Ga–Se glasses, but among like tellurides it did worse than assuming none. Other temperatures are unchecked, and many such glasses soften or crystallise below 600 K.", "at_300_k_w_per_m_k": 0.157, "along_x_y_and_z_at_300_k_w_per_m_k": [0.16, 0.167, 0.144], "by_temperature_w_per_m_k": {"100 K": 0.147, "150 K": 0.153, "200 K": 0.155, "250 K": 0.156, "300 K": 0.157, "400 K": 0.158, "500 K": 0.158, "600 K": 0.158}}, "run_times": ["r²SCAN+rVV10 relaxation, perturbation theory and Allen–Feldman sums in our DFT code (100 atoms): 984 s on 16 vCPUs (AMD EPYC)."]}